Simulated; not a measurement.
{"formula": "Cu2HfSe3", "space_group": "C2/m", "property": "Seebeck coefficient against doping and temperature", "of": {"carriers": "holes"}, "method": {"name": "Boltzmann equation at a constant relaxation time, on HSE06's bands with spin–orbit coupling, as our own script fitted them to its levels and r²SCAN's", "program": "The DFT code and BoltzTraP2 26.3.1", "known_error": "In our tests on 16 doped crystals with gaps under 1 eV in r²SCAN, it missed 66 measured coefficients by 20 μV/K in the median, and nine in ten by under 70."}, "notes": ["BoltzTraP2 interpolated the bands from 290 k-points that symmetry leaves distinct, and misses further points near the edges by about 3 meV.", "Each mass is that of one parabolic band with as many holes and the same conductivity or Seebeck coefficient.", "The values without an axis are for grains of all orientations side by side. In so low a symmetry the axes are the conductivity's principal ones, which are found anew at each doping and temperature.", "While one sign of carrier conducts, the coefficient depends on how the relaxation time changes with energy, and not on its length. The second set of values has scattering in proportion to the density of states, which in doped crystals missed measurements by more, nearly always falling short, and sometimes had the wrong sign.", "Doping only moves the Fermi level in the static crystal's bands, which is crude at 10²¹ per cm³. Phonon drag and polarons are left out, and whether the crystal can be so doped or so heated isn't calculated.", "The remaining notes are on the crystal's structure and ground state.", "r²SCAN puts Cu's and Ag's filled d levels too high, so such a compound's gap is typically 0.6 to 1.1 eV too narrow, and can close."], "caution": "Some of these results are doubtful; see the notes after them.", "values": {"net_doping_per_cm3": [1e+18, 1e+19, 1e+20, 1e+21], "seebeck_coefficient_microvolt_per_K": {"300 K": [445, 253, 103, 60], "600 K": [576, 381, 208, 103], "900 K": [661, 472, 285, 140]}, "seebeck_coefficient_with_scattering_by_density_of_states_microvolt_per_K": {"300 K": [375, 187, 32, 9], "600 K": [476, 280, 100, 23], "900 K": [542, 352, 164, 48]}, "seebeck_coefficient_by_axis_microvolt_per_K": {"best conducting": {"300 K": [443, 251, 97, 66], "600 K": [570, 375, 203, 108], "900 K": [657, 469, 284, 144]}, "second": {"300 K": [459, 268, 124, 46], "600 K": [595, 400, 221, 84], "900 K": [664, 472, 281, 119]}, "third": {"300 K": [435, 244, 97, 64], "600 K": [574, 380, 214, 116], "900 K": [674, 483, 299, 155]}}, "conductivity_over_relaxation_time_1e18_per_ohm_m_s": {"300 K": [0.049, 0.48, 4.0, 23], "600 K": [0.036, 0.36, 3.2, 21], "900 K": [0.028, 0.28, 2.6, 20]}, "conductivity_over_relaxation_time_by_axis_1e18_per_ohm_m_s": {"best conducting": {"300 K": [0.1, 0.97, 7.9, 42], "600 K": [0.071, 0.7, 6.2, 40], "900 K": [0.054, 0.53, 5.0, 38]}, "second": {"300 K": [0.026, 0.26, 2.5, 18], "600 K": [0.023, 0.23, 2.2, 15], "900 K": [0.019, 0.18, 1.8, 13]}, "third": {"300 K": [0.02, 0.2, 1.5, 9.3], "600 K": [0.014, 0.14, 1.2, 9.0], "900 K": [0.011, 0.11, 1.0, 8.7]}}, "undoped_seebeck_coefficient_microvolt_per_K": {"600 K": -55, "900 K": -119}, "undoped_seebeck_coefficient_with_scattering_by_density_of_states_microvolt_per_K": {"600 K": 116, "900 K": -122}, "undoped_seebeck_coefficient_by_axis_microvolt_per_K": {"best conducting": {"600 K": -103, "900 K": -183}, "second": {"600 K": -48, "900 K": -61}, "third": {"600 K": 225, "900 K": 194}}, "undoped_conductivity_over_relaxation_time_1e18_per_ohm_m_s": {"600 K": 3.7e-05, "900 K": 0.0037}, "undoped_conductivity_over_relaxation_time_by_axis_1e18_per_ohm_m_s": {"best conducting": {"600 K": 7.5e-05, "900 K": 0.0077}, "second": {"600 K": 2.3e-05, "900 K": 0.0022}, "third": {"600 K": 1.2e-05, "900 K": 0.0011}}, "undoped_carriers_of_each_sign_per_cm3": {"600 K": 490000000000000.0, "900 K": 5.6e+16}, "fermi_level_below_the_valence_band_top_eV": {"300 K": [-0.07, 0.0, 0.1, 0.26], "600 K": [-0.21, -0.09, 0.05, 0.24], "900 K": [-0.39, -0.21, -0.02, 0.22]}, "conductivity_mass_in_electron_masses": {"300 K": [0.58, 0.59, 0.71, 1.2], "600 K": [0.78, 0.79, 0.89, 1.3], "900 K": [1.0, 1.0, 1.1, 1.4]}, "seebeck_mass_in_electron_masses": {"300 K": [0.68, 0.7, 0.8, 2.1], "600 K": [0.95, 0.97, 1.1, 1.9], "900 K": [1.3, 1.3, 1.4, 1.8]}, "highest_power_factor_over_relaxation_time_1e10_W_per_m_K2_s": {"300 K": 8.5, "600 K": 23, "900 K": 39}, "doping_at_that_power_factor_per_cm3": {"300 K": 9e+20, "600 K": 9e+20, "900 K": 1e+21}, "seebeck_coefficient_at_that_power_factor_microvolt_per_K": {"300 K": 65, "600 K": 108, "900 K": 140}, "with_a_coefficient_of_at_least_100_microvolt_per_K": {"highest_power_factor_over_relaxation_time_1e10_W_per_m_K2_s": {"300 K": 4.2}, "doping_at_that_power_factor_per_cm3": {"300 K": 1e+20}, "seebeck_coefficient_at_that_power_factor_microvolt_per_K": {"300 K": 102}}, "gap_of_these_bands_eV": 1.21}, "structure": {"cell": {"a": 19.151, "b": 3.855, "c": 6.842, "beta": 96.83}, "sites": [["Cu", "4i", 0.045, 0, 0.1596], ["Cu", "4i", 0.2906, 0, 0.5587], ["Hf", "4i", 0.3524, 0, 0.9525], ["Se", "4i", 0.0848, 0, 0.8328], ["Se", "4i", 0.2459, 0, 0.2153], ["Se", "4i", 0.4161, 0, 0.6451]], "relaxed_in": "r²SCAN", "starting_structure": "a calculated one, made by putting other elements into a structure from the Materials Project or the Crystallography Open Database and relaxing it with the learned potential PET-OMat"}, "ground_state": {"method": "r²SCAN", "program": "dft", "energy_above_hull_meV_per_atom": 0, "magnetic_order": "none"}, "notes_on_the_results": {"notes": ["The bands are r²SCAN's, corrected by a fit to HSE06's own levels at 63 k-points. Near the edges the fit misses a point that is left out of it by about 20 meV, on average.", "The bands have a gap of 1.21 eV, against a gap of 0.70 eV in r²SCAN with spin–orbit coupling.", "Within 0.3 eV of their top, the valence bands have maxima at Γ (one valley) and at a point near k = (0.52, 0, −0.12) (2 valleys, 0.20 eV lower). Here k is in the reciprocal axes of the conventional cell. Near the valence band's top the fit misses one of HSE06's own levels by 53 meV, so a valley there may be only the fit's, and the holes' masses and coefficients may be well off. Valleys with a barrier of under 15 meV between them count as one.", "The undoped values hang on the gap, and the coefficient above all on the assumption that electrons and holes have the same relaxation time. At 600 K the two sets disagree even in its sign, so the bands alone don't settle it. At 600 and 900 K they hold only for a perfect crystal, since a real one's defects can outnumber so few carriers. At 600 K the coefficient can be tens of μV/K off, since the sums count no state over 18 kT from the Fermi level. At 300 K the gap is too wide for the sums to give them.", "The highest power factor is sought among the dopings of 10¹⁷ to 10²¹ per cm³ that give the coefficient the carriers' own sign, and leave the Fermi level within 0.5 eV of the gap. At 900 K it is still rising at one of those limits. At 300 K its coefficient is under 100 μV/K in size, so the carriers' own conduction of heat would leave a poor thermoelectric."]}, "run_times": {"this_property": ["r²SCAN+SOC single point with band energies, 9 runs (12 atoms, 100 k-points): from 19 s (bands at 4 k-points) to 94 s (bands at 55 k-points) on 16 vCPUs, summing to 7.7 min.", "Gaussian-process model of a hybrid's correction to the bands, 5 runs: 1 to 2 s each on 4 vCPUs (AMD EPYC), summing to 9 s.", "HSE06+SOC single point with band energies, 9 runs (12 atoms, 25 k-points, bands at 6 k-points, light settings): 81 s to 2.2 min each on 32 vCPUs (Intel Xeon), summing to 18 min.", "BoltzTraP2, band interpolation and Boltzmann transport (12 atoms, 9 bands, 290 irreducible k-points): 6 s on 4 vCPUs (AMD EPYC).", "BoltzTraP2, band interpolation and search for valleys (12 atoms, 9 bands, 290 irreducible k-points): 4 s on 4 vCPUs (AMD EPYC).", "Together these used 12 vCPU-hours."]}}